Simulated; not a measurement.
{"formula": "Tl4Sm3ErS8", "space_group": "R-3m", "property": "effective masses", "method": {"name": "r²SCAN+rVV10 without spin–orbit coupling or phonons, as the bare bands' conductivity masses, averaged over each edge's carriers at 300 K", "program": "Our DFT code and BoltzTraP2 26.3.1", "known_error": "We have no test with 4f electrons in the core, and in our tests against HSE06 with spin–orbit coupling, r²SCAN's mean masses were 8% off for the electrons of 12 semiconductors and 13% off for the holes of nine, which were mostly too light."}, "notes": ["A carrier's mass is the harmonic mean over directions.", "The distance to the next band is the least at one k-point, among the states within 0.1 eV of the edge.", "Spin–orbit coupling on its heavy atoms can change the masses markedly.", "Real 4f levels, which are left out, can lie within the gap, and then take the place of a band edge.", "The calculated cell is nearly 4 copies of a smaller one. That folds the bands, so the next band can be the same one, brought from another wavevector.", "The remaining notes are on the crystal's structure and ground state.", "Sm and Er are calculated as trivalent, with their 4f electrons held in the core, so those moments and levels are left out. Their PAW files are pslibrary's, regenerated with an added f projector that was set by agreement with VASP.", "Sm's empty 4f level may really lie below the conduction band, and narrow the gap.", "The gap in r²SCAN+rVV10 is typically 20 to 30% too narrow, by our tests.", "The ground state's values with spin–orbit coupling are our DFT code's without it, plus the changes that VASP finds in r²SCAN, since our DFT code can't add it with our PAW files that hold 4f electrons in the core."], "values": {"electron_mass_mₑ": 1.1, "electron_masses_by_direction_mₑ": {"in the ab plane": 0.8, "along c": 6.5}, "electron_density_of_states_mass_mₑ": 1.5, "effective_density_of_conduction_states_at_300_K_per_cm3": 4.8e+19, "distance_to_the_next_conduction_band_eV": 0.08, "hole_mass_mₑ": 0.36, "hole_masses_by_direction_mₑ": {"in the ab plane": 0.55, "along c": 0.21}, "hole_density_of_states_mass_mₑ": 0.38, "effective_density_of_valence_states_at_300_K_per_cm3": 6e+18, "distance_to_the_next_valence_band_eV": 0.68}, "structure": {"cell": {"a": 8.095, "c": 22.345}, "sites": [["Tl", "3a", 0, 0, 0], ["Tl", "9e", 0.5, 0, 0], ["Sm", "9d", 0.5, 0, 0.5], ["Er", "3b", 0, 0, 0.5], ["S", "6c", 0, 0, 0.2351], ["S", "18h", 0.163, 0.837, 0.5673]], "relaxed_in": "r²SCAN+rVV10", "starting_structure": "a calculated one from the Alexandria database"}, "ground_state": {"method": "r²SCAN+rVV10", "program": "our DFT code", "energy_above_hull_meV_per_atom": 3, "magnetic_order_without_4f_moments": "none"}, "run_times": {"this_property": ["Our DFT code, r²SCAN+rVV10 single point with band energies, 6 runs (16 atoms, 25 k-points): from 6 s (bands at 19 k-points) to 17 s (bands at 222 k-points) on 16 vCPUs, summing to 74 s.", "BoltzTraP2, band interpolation and Boltzmann transport (16 atoms, 7 bands, 402 irreducible k-points): 9 s on 4 vCPUs (Intel Xeon).", "Together these used 20 vCPU-minutes."]}}